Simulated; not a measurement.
{"formula": "V2Pd8Cu", "space_group": "C2/m", "property": "magnetocrystalline anisotropy and orbital moments", "method": {"name": "r²SCAN with spin–orbit coupling, in the projected form, by second variation, summed by tetrahedra", "program": "dft", "known_error": "On 20 ferromagnetic metals in our tests, given their measured structures and orders, it had the measured easy direction for 16 and the anisotropy constant within a factor of two for 10, but another order can reverse its sign. r²SCAN has no unique form for spins that can tilt. On 60 random magnets with small cells, in the DFT code but with smearing, older PAW data and coarser k-meshes, the spin–orbit part in its multicollinear form, which we trust less, differed from the projected form's by a median of 21%, and had the other sign for 6. In the projected form, second variation came within 10% of self-consistent runs for 56 of the 58 of those that had both."}, "notes": ["The anisotropy field is 2K/M, the magnetic hardness is √(K/μ₀M²), and the bound on the energy product is for a coercivity as large as that field.", "The anisotropy is for 0 K, and includes the dipolar energy. We haven't tested the orbital moments against measurements.", "An element's sites are numbered as they come in the structure.", "The remaining notes are on the crystal's structure and ground state.", "r²SCAN can give a metal moments that are too large, or that the real one lacks, and can choose the wrong order."], "caution": "The crystal's structure or ground state is in some doubt; see the notes after the results.", "values": {"anisotropy_constant_MJ_per_m3": 0.33, "anisotropy_energy_meV_per_magnetic_atom": 0.16, "easy_axis": "[−0.21 0 1]", "hard_axis": "b", "direction_is_clear_of_the_k_point_error": true, "anisotropy_field_T": 3.2, "magnetic_hardness_parameter": 2.46, "bound_on_the_energy_product_kJ_per_m3": 14, "spin_magnetisation_T": 0.26, "orbital_moments_μB": {"spins along [−0.21 0 1]": {"V": 0.026, "Pd1": -0.01, "Pd2": 0.014, "Pd3": -0.007, "Pd4": 0.0, "Cu": 0.001}, "spins along [203]": {"V": 0.019, "Pd1": -0.009, "Pd2": 0.014, "Pd3": -0.008, "Pd4": 0.008, "Cu": 0.003}}}, "structure": {"cell": {"a": 13.776, "b": 3.92, "c": 6.105, "beta": 105.79}, "sites": [["V", "4i", 0.2752, 0, 0.3536], ["Pd", "4i", 0.0976, 0, 0.4576], ["Pd", "4i", 0.1798, 0, 0.9163], ["Pd", "4i", 0.357, 0, 0.8032], ["Pd", "4i", 0.4548, 0, 0.2691], ["Cu", "2a", 0, 0, 0]], "relaxed_in": "r²SCAN", "starting_structure": "a calculated one from the Alexandria database"}, "ground_state": {"method": "r²SCAN", "program": "dft", "energy_above_hull_meV_per_atom": 31, "magnetic_order": "ferromagnetic", "kind_of_order_is_decided_in_this_method": false}, "notes_on_the_results": {"notes": ["Spin–orbit coupling is added to the collinear state by second variation. In r²SCAN the spin moments within atomic spheres are V 1.54, Pd2 −0.05 μB.", "The easiest direction is [−0.21 0 1]. Spins along [203] cost 0.164 meV per magnetic atom more, and along b, the hardest, 0.597. The barrier between the first two is K = 0.332 MJ/m³, to within about 0.053 from the k-points and how they are summed.", "In meV per magnetic atom, the energy along [203] less that along [−0.21 0 1] is made of +0.113 from spin–orbit coupling in second variation with smearing, +0.039 from removing the smearing and +0.012 from the dipolar fields between the atoms (without a sample's shape). Half the change in each element's spin–orbit energy is V −0.026, Pd +0.129, Cu +0.001. That splits what two elements cause together equally between them, and would add up to the first part if second order were exact.", "Orbital moments are means over a site's atoms, projected on orthogonalised (Löwdin) atomic orbitals, in second variation, and positive where parallel to the atom's spin.", "The dipolar part is summed over the spin density of the run without spin–orbit coupling. It leaves out each atom's field on itself, taking an atom to be all the points that lie nearest to it.", "In its projected form, r²SCAN sees the spin density only along the direction that is being tested, so a tilt of the spins away from that direction has no exchange field.", "The finest k-mesh has 2,160 points. The directions' energies are summed on it by tetrahedra, which have no smearing but converge more slowly with the k-mesh. The density, the spin and orbital moments and the elements' shares have a Gaussian smearing of 0.1 eV. The PAW data and the cutoff, of 495 eV, are the defaults of the DFT code.", "The remaining notes are on the crystal's structure and ground state.", "The magnetic order is undecided, since the lowest states are too close to rank with confidence."]}, "run_times": {"this_property": ["r²SCAN single point (11 atoms, 270 k-points, spin-polarised): 22 s on 8 vCPUs (Intel Xeon).", "NumPy and SciPy, dipolar sum over the spin density: 3 s on 8 vCPUs (Intel Xeon).", "r²SCAN single point with force-theorem magnetic anisotropy, continued from the converged state (11 atoms, 270 k-points, 2,160-point k-mesh for the non-self-consistent bands, spin-polarised): 5.7 min on 8 vCPUs (Intel Xeon).", "Together these used 49 vCPU-minutes."]}}